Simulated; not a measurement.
{"formula": "ErCuS2", "space_group": "Pnma", "property": "large polarons", "method": {"name": "r²SCAN, by Fröhlich's model and Feynman's solution of it, from the band masses, the Born charges and the vibrations at Γ", "program": "our DFT code", "known_error": "In our tests on six simple semiconductors and halides, the electrons' coupling lay within 20% of the value that follows from measurements in five (listed by Devreese, arXiv:cond-mat/0004497) and was half of it in CuCl (whose measured phonon we took from memory), and holes, edges of d or f bands and compounds of Pb, Bi or Po weren't tested; none of those tests used our PAW files with 4f in the core."}, "notes": ["With 4f held in the core, the band edges are those of the other electrons, and the real crystal may have a 4f level between them.", "Masses are in electron masses, at the polar phonons' energy from each band edge, and α is the Fröhlich coupling. The model leaves out short-range forces, which can trap a carrier whatever its α.", "Here k is in the reciprocal vectors of the cell that is given.", "The remaining notes are on the crystal's structure and ground state.", "Er is calculated as trivalent, with its 4f electrons held in the core, so their moment and levels are left out. Its PAW file is pslibrary's, regenerated with an added f projector that was set by agreement with VASP.", "r²SCAN puts Cu's and Ag's filled d levels too high, so such a compound's gap is typically 0.6 to 1.1 eV too narrow, and can close."], "structure": {"cell": {"a": 13.278, "b": 3.911, "c": 6.214}, "sites": [["Er", "4c", 0.1341, 0.25, 0.0003], ["Cu", "4c", 0.4556, 0.25, 0.1215], ["S", "4c", 0.2956, 0.25, 0.2595], ["S", "4c", 0.4603, 0.25, 0.744]], "relaxed_in": "r²SCAN", "starting_structure": "a measured one from the Crystallography Open Database"}, "values": {"electron_frohlich_coupling": 1.41, "electron_polaron_binding_meV": 47, "electron_polaron_mass_m_e": 1.0, "hole_frohlich_coupling": 1.4, "hole_polaron_binding_meV": 47, "hole_polaron_mass_m_e": 1.2, "mean_longitudinal_polar_phonon_meV": 33}, "ground_state": {"method": "r²SCAN", "program": "our DFT code", "energy_above_hull_meV_per_atom": 0, "magnetic_order_without_4f_moments": "none"}, "notes_on_the_results": {"notes": ["ε∞ is 7.12 and ε₀ is 14.4, and 1/ε∞ − 1/ε₀, as a mean over directions, is 0.0711. The longitudinal polar modes that screen most lie between 29 and 45 meV.", "Electrons, at a point near k = (0, 0, 0.3): the conductivity mass is 0.74, and α uses ⟨√m⟩² = 0.92. Summed over the polar modes, α is 1.41, and with a mean phonon of 33 meV the length √(ħ/2mω) is 11.2 Å. The polaron is bound by 47.1 meV, and its mass is 1.0. With the band's anisotropy, the coupling adds to the polaron's mass, to first order, as α = 1.85 would in a round band. By direction and band, the masses run from about 0.31 to 2.3 or more, so one mass stands for them only roughly.", "Holes, at Γ: the conductivity mass is 0.91, and α uses ⟨√m⟩² = 0.91. Summed over the polar modes, α is 1.40, and with a mean phonon of 33 meV the length √(ħ/2mω) is 11.3 Å. The polaron is bound by 46.9 meV, and its mass is 1.2. With the band's anisotropy, the coupling adds to the polaron's mass, to first order, as α = 1.61 would in a round band. By direction and band, the masses run from about 0.37 to 1.5 or more, so one mass stands for them only roughly.", "Each band within 0.12 eV of an edge is calculated out to 0.4 Å⁻¹ from it, and interpolated smoothly between the calculated directions. The conductivity mass is from the carriers' mean squared speed in those bands, by Boltzmann's weights. Their kT is set to two fifths of the phonons' energy, so that a parabolic band's current would be carried at that energy.", "For the coupling and the range of masses, a band is taken as a parabola in each direction, which understates α and the polaron's mass where it flattens further out. Where it doesn't reach the phonons' energy, the parabola is fitted where it comes nearest to that, and is rough. In the coupling, a split-off band counts by its Boltzmann factor at 300 K, or is left out if it's over 0.04 eV away and flat in some direction. A polaron's mass is the conductivity mass times the factor that Feynman's whole solution gives for the ellipsoid that best fits its band."]}, "run_times": {"this_property": ["Our DFT code, r²SCAN DFPT Γ-point phonons, permittivity and Born charges with their ground state (16 atoms, 48 k-points, 384-point k-mesh for the field's response in a reduced basis): 8.5 min on 16 vCPUs (AMD EPYC).", "Our DFT code, r²SCAN single point with band energies, 2 runs (16 atoms, 30 k-points): 13 s (bands at 56 k-points) and 18 s (bands at 105 k-points) on 16 vCPUs (AMD EPYC).", "Our DFT code, r²SCAN single point with band energies, 3 runs (16 atoms, 30 k-points): from 14 s (bands at 9 k-points) to 21 s (bands at 4 k-points) on 4 vCPUs (AMD EPYC), summing to 56 s.", "Our DFT code, r²SCAN single point with band energies, 28 runs (16 atoms, 30 k-points): from 3 s to 17 s (both of those: bands at 10 k-points) on 16 vCPUs (Intel Xeon), summing to 3.8 min.", "Together these used 3.5 vCPU-hours."]}}